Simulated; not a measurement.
{"material": "amorphous SiO₂/largely crystalline HfO₂ with an oxide layer of 50% Rb and 50% Sr, at 10.9×10¹⁴ cations/cm²", "family": "thinner and thicker dipole layers between amorphous silica and largely crystalline hafnia", "design": {"dopant": "Rb", "codopant": "Sr", "share": 50, "cations": 12}, "added_cations_1e14_per_cm2": {"Rb": 5.44, "Sr": 5.44}, "method": "Learned potentials made this structure. NEP89 quenched the two films, and PET-MAD relaxed them, and then, with every mass set to 25 u, melted the middle of the stack at 5000 K, held it at 3200 K for 4.5 ps, cooled it to 1400 K in 9 ps and then to 100 K, and relaxed it. r²SCAN at 500 eV (PAW, Γ point, dipole correction) then relaxed it for up to 12 steps, towards 0.12 eV/Å. Atoms tagged 0 stayed where the potentials put them, and those tagged 2 moved as one body. The undoped stacks' and crystalline oxides' values were calculated beforehand in the DFT code, with the same PAW files. A threshold shift is the vacuum step of a blank, which is the same stack with a layer of HfO₂, less this stack's. The blank's layer has as many cations as this one. What HSE06 adds to the blank is taken from a blank with eight. No cell was tested for whether bonds still join the silica to the hafnia.", "check_against_measurements": "At this dose the method failed its check. With La, Al and Y, mean shifts from the blank were 0.37 V off, where predicting no shift gives 0.29, though the three came out in the measured order. From the stack with no layer, which wasn't the check's zero, they were 0.20 V off. The measured values were interpolated or scaled from other doses, and the other elements and quantities are unchecked at this one. No measured shift was compared for Rb. Measured with Sr alone, in other stacks: the most negative of five caps of unknown dose (Kirsch et al., Applied Physics Letters, 2008), whose shifts were 0.25 to 0.6 V in size (Sivasubramani et al., VLSI Symposium 2007).", "limits": "There is no silicon channel, gate metal or fixed charge, and the layer was put at the interface by hand. The potentials have no explicit long-range electrostatics. PET-MAD's energies favour large dipoles more than r²SCAN's do, so it probably exaggerates differences between layers. The slab's free faces can set its gap. The melt's height is fixed by an assumed volume for each oxide, which the added thickness mostly repeats.", "note": "This is one small glass. Its step scatters from glass to glass by 0.6 to 1.2 V, depending on the layer, so only the mean of many is a prediction. A state's shares are as the DFT code divides it among the atoms, and another division would give other shares.", "zero_of_the_shifts": "The blank only adds HfO₂ to HfO₂, which should shift nothing, yet its vacuum step lies 0.41 ± 0.05 V from that of the stack with no layer, for an unknown cause. So the zero of these shifts is unsure by about that much, and those from the blank were mostly more negative than the measured ones.", "threshold_shift_of_all_cells_V": {"mean": -2.36, "standard_error": 0.113, "cells": 120, "mean_from_the_stack_with_no_layer": -1.944}, "r2SCAN": {"vacuum_step_hafnia_less_silica_eV": 1.346, "slab_gap_eV": 2.196, "highest_filled_state_shares": {"O": 0.9, "Si": 0.0, "Hf": 0.0, "Rb": 0.06, "Sr": 0.04}, "lowest_empty_state_shares": {"O": 0.66, "Si": 0.25, "Hf": 0.0, "Rb": 0.09, "Sr": 0.01}, "threshold_shift_V": -3.139, "largest_force_left_eV_per_angstrom": 0.083, "dopants": {"Rb": {"effective_coordination_number": 5.02, "oxygen_bond_angstrom": 2.941, "share_of_its_oxygens_on_Si": 0.83, "share_of_its_oxygens_on_Hf": 0.17}, "Sr": {"effective_coordination_number": 5.43, "oxygen_bond_angstrom": 2.506, "share_of_its_oxygens_on_Si": 0.5, "share_of_its_oxygens_on_Hf": 0.58}}, "Si_O_Si_bridges": 41, "oxygens_on_one_Si": 14, "O_O_bonds": 0}, "structure_from_the_learned_potentials": {"cell_angstrom": [10.5, 10.5, 31.0], "elements": "O O O O O O Si Si Si O O O Si O Si Si Si Si O O O O O Si O O O Si O O Si O O O Si O O O Si O O Si O O O O O Si Si O Si O O O O O Si O O Si O Si O Si Si Si O O Si O O O O Hf Hf O Hf Hf O O Hf O O O Hf O O O O O O O Hf O Hf O O O O O Hf Hf O O O Hf Hf Hf O Hf O Hf O O O Hf O Hf O O O O O Hf O O O O O Hf O O Hf O Hf O O O Hf O O Hf Hf O Rb Rb O Sr Sr O O Sr Sr O O Rb Sr O O O Rb Sr O Rb Rb", "tags": "110011000000110100011000011101011011011011000001000010111000010101010111122221121222212121222121212221222112111121121212212111122212111111112212111111111111111111111", "positions_angstrom": [[0.33, 3.39, 17.11], [4.221, 8.099, 10.453], [2.245, 6.961, 6.182], [9.739, 0.756, 5.396], [1.402, 1.264, 11.268], [7.008, 2.194, 12.274], [4.377, 3.445, 6.964], [8.325, 4.834, 6.744], [2.793, 5.748, 7.111], [3.972, 4.904, 6.332], [1.731, 2.239, 9.034], [9.006, 8.667, 5.724], [1.522, 10.309, 16.186], [1.455, 8.885, 15.427], [6.05, 4.673, 8.972], [3.827, 9.211, 18.04], [5.438, 9.182, 6.8], [8.047, 7.608, 6.521], [8.058, 1.578, 7.167], [3.394, 5.779, 11.013], [5.507, 10.264, 10.854], [2.16, 9.079, 7.933], [0.265, 2.458, 6.972], [9.608, 6.411, 8.755], [4.755, 3.789, 8.524], [6.902, 3.804, 10.031], [3.416, 0.35, 9.524], [2.212, 10.491, 10.615], [3.973, 8.956, 6.125], [8.224, 4.54, 12.057], [6.451, 1.424, 7.044], [2.439, 10.048, 17.7], [1.963, 5.097, 18.264], [10.213, 9.863, 7.603], [9.764, 4.933, 11.557], [0.168, 3.631, 10.908], [1.187, 9.284, 5.525], [5.629, 6.097, 9.595], [3.733, 4.604, 12.107], [9.506, 5.06, 7.857], [9.47, 6.0, 10.301], [0.542, 4.946, 17.412], [5.422, 9.258, 8.443], [1.712, 4.614, 7.583], [3.032, 2.526, 6.85], [6.487, 8.022, 6.394], [5.645, 2.652, 6.332], [4.094, 6.636, 9.85], [9.346, 2.083, 6.306], [3.34, 6.514, 8.423], [2.411, 8.58, 6.397], [6.914, 4.845, 7.591], [0.033, 0.119, 16.771], [8.411, 7.38, 8.13], [2.987, 9.794, 11.857], [5.17, 10.122, 17.995], [1.556, 2.759, 10.628], [0.404, 7.352, 8.526], [8.251, 6.157, 5.807], [1.647, 2.975, 7.605], [6.047, 0.08, 6.241], [4.518, 9.162, 11.687], [5.942, 1.275, 8.577], [6.839, 3.626, 11.692], [10.173, 9.781, 5.982], [5.031, 0.084, 9.337], [8.738, 3.546, 5.823], [2.276, 1.073, 15.571], [0.667, 8.96, 8.547], [5.381, 4.347, 12.092], [0.923, 9.618, 10.017], [3.202, 4.949, 13.56], [9.807, 5.679, 18.259], [2.064, 4.368, 24.072], [9.061, 4.362, 24.078], [0.312, 0.227, 23.78], [0.317, 6.952, 25.173], [9.001, 5.276, 20.149], [1.874, 6.87, 21.37], [7.315, 5.477, 23.793], [7.37, 8.104, 21.403], [7.315, 0.228, 23.787], [5.566, 5.808, 25.604], [0.296, 2.949, 23.589], [3.813, 1.699, 25.173], [9.081, 1.719, 21.101], [2.062, 0.559, 25.59], [2.206, 4.044, 21.957], [5.561, 2.996, 25.557], [2.135, 9.366, 21.94], [2.072, 8.252, 25.536], [3.831, 8.201, 23.585], [0.308, 1.7, 25.172], [0.829, 5.843, 16.073], [3.822, 6.954, 25.172], [6.72, 1.671, 19.349], [9.068, 8.249, 25.55], [4.613, 3.103, 16.871], [2.068, 5.812, 25.596], [2.055, 2.998, 25.539], [5.567, 9.614, 24.068], [0.27, 8.255, 21.493], [9.064, 0.554, 25.598], [3.816, 0.228, 23.778], [5.572, 8.25, 25.548], [3.858, 2.571, 21.512], [5.605, 0.13, 20.031], [5.567, 4.363, 24.081], [3.671, 9.116, 19.742], [2.272, 5.201, 20.287], [2.042, 1.502, 21.816], [6.228, 3.214, 17.974], [5.558, 0.554, 25.596], [0.344, 4.304, 20.217], [9.352, 6.883, 21.242], [7.311, 1.7, 25.18], [5.641, 1.517, 21.663], [9.063, 9.613, 24.071], [5.218, 8.638, 12.964], [9.07, 5.806, 25.602], [3.821, 2.949, 23.592], [9.036, 9.292, 22.001], [3.819, 5.476, 23.788], [2.009, 0.112, 20.254], [5.462, 9.376, 21.834], [5.603, 4.091, 21.913], [5.813, 5.239, 18.173], [9.054, 2.997, 25.556], [7.309, 2.947, 23.595], [2.065, 9.618, 24.065], [5.608, 6.884, 21.739], [0.313, 5.474, 23.787], [3.836, 7.916, 21.458], [3.743, 1.194, 19.893], [0.328, 2.662, 21.421], [7.119, 9.28, 19.829], [7.316, 6.581, 19.945], [3.908, 6.455, 19.973], [5.622, 5.394, 20.293], [3.905, 3.892, 19.953], [0.311, 8.199, 23.587], [7.319, 6.954, 25.18], [7.354, 2.652, 21.417], [7.321, 8.198, 23.59], [8.433, 5.268, 15.4], [0.955, 3.1, 14.329], [0.874, 1.64, 19.618], [2.564, 2.3, 17.78], [1.637, 6.908, 14.052], [7.684, 2.905, 16.822], [0.561, 9.205, 19.788], [10.401, 8.096, 17.384], [9.34, 1.651, 18.227], [2.863, 3.368, 11.37], [7.368, 4.017, 19.868], [7.227, 7.357, 11.621], [3.847, 5.51, 16.815], [8.337, 7.972, 16.381], [4.059, 7.837, 17.287], [0.003, 5.63, 12.755], [8.352, 10.179, 14.968], [6.628, 7.828, 17.851], [8.939, 4.15, 21.946], [8.593, 1.179, 10.243], [4.819, 1.559, 14.425]]}, "structure_after_r2SCAN": {"cell_angstrom": [10.5, 10.5, 31.0], "elements": "O O O O O O Si Si Si O O O Si O Si Si Si Si O O O O O Si O O O Si O O Si O O O Si O O O Si O O Si O O O O O Si Si O Si O O O O O Si O O Si O Si O Si Si Si O O Si O O O O Hf Hf O Hf Hf O O Hf O O O Hf O O O O O O O Hf O Hf O O O O O Hf Hf O O O Hf Hf Hf O Hf O Hf O O O Hf O Hf O O O O O Hf O O O O O Hf O O Hf O Hf O O O Hf O O Hf Hf O Rb Rb O Sr Sr O O Sr Sr O O Rb Sr O O O Rb Sr O Rb Rb", "tags": "110011000000110100011000011101011011011011000001000010111000010101010111122221121222212121222121212221222112111121121212212111122212111111112212111111111111111111111", "positions_angstrom": [[0.393, 3.053, 16.571], [4.125, 8.086, 10.4], [2.245, 6.961, 6.182], [9.739, 0.756, 5.396], [1.419, 1.232, 11.26], [7.111, 2.025, 12.036], [4.377, 3.445, 6.964], [8.325, 4.834, 6.744], [2.793, 5.748, 7.111], [3.972, 4.904, 6.332], [1.731, 2.239, 9.034], [9.006, 8.667, 5.724], [1.586, 9.975, 15.731], [1.5, 8.595, 14.925], [6.05, 4.673, 8.972], [4.005, 8.737, 17.381], [5.438, 9.182, 6.8], [8.047, 7.608, 6.521], [8.058, 1.578, 7.167], [3.469, 5.714, 11.038], [5.516, 10.217, 10.845], [2.16, 9.079, 7.933], [0.265, 2.458, 6.972], [9.608, 6.411, 8.755], [4.755, 3.789, 8.524], [6.979, 3.768, 9.921], [3.424, 0.359, 9.516], [2.244, 10.464, 10.625], [3.973, 8.956, 6.125], [8.274, 4.406, 11.999], [6.451, 1.424, 7.044], [2.628, 9.645, 17.137], [2.239, 4.543, 17.663], [10.213, 9.863, 7.603], [9.776, 4.864, 11.482], [0.181, 3.577, 10.823], [1.187, 9.284, 5.525], [5.639, 6.092, 9.585], [3.854, 4.456, 12.038], [9.506, 5.06, 7.857], [9.471, 5.972, 10.279], [0.77, 4.574, 16.904], [5.422, 9.258, 8.443], [1.712, 4.614, 7.583], [3.032, 2.526, 6.85], [6.487, 8.022, 6.394], [5.645, 2.652, 6.332], [4.113, 6.599, 9.856], [9.346, 2.083, 6.306], [3.34, 6.514, 8.423], [2.411, 8.58, 6.397], [6.914, 4.845, 7.591], [0.11, -0.272, 16.358], [8.411, 7.38, 8.13], [3.044, 9.78, 11.847], [5.392, 9.588, 17.323], [1.564, 2.72, 10.609], [0.404, 7.352, 8.526], [8.251, 6.157, 5.807], [1.647, 2.975, 7.605], [6.047, 0.08, 6.241], [4.55, 9.083, 11.64], [5.942, 1.275, 8.577], [6.934, 3.493, 11.557], [10.173, 9.781, 5.982], [5.037, 0.08, 9.347], [8.738, 3.546, 5.823], [2.29, 0.76, 15.103], [0.667, 8.96, 8.547], [5.467, 4.173, 11.95], [0.939, 9.601, 10.017], [3.42, 4.72, 13.53], [10.091, 5.341, 17.78], [2.334, 3.795, 23.44], [9.331, 3.789, 23.446], [0.582, -0.346, 23.149], [0.588, 6.378, 24.542], [9.254, 4.752, 19.596], [2.126, 6.316, 20.73], [7.585, 4.904, 23.162], [7.639, 7.564, 20.774], [7.585, -0.345, 23.156], [5.837, 5.235, 24.973], [0.567, 2.375, 22.958], [4.084, 1.126, 24.542], [9.33, 1.193, 20.462], [2.332, -0.014, 24.959], [2.475, 3.472, 21.32], [5.831, 2.423, 24.926], [2.4, 8.804, 21.296], [2.342, 7.678, 24.905], [4.101, 7.628, 22.953], [0.579, 1.127, 24.541], [1.03, 5.519, 15.611], [4.092, 6.381, 24.541], [6.946, 1.125, 18.715], [9.338, 7.676, 24.919], [4.778, 2.584, 16.289], [2.338, 5.239, 24.965], [2.326, 2.425, 24.908], [5.838, 9.04, 23.437], [0.526, 7.699, 20.871], [9.334, -0.02, 24.966], [4.087, -0.345, 23.147], [5.842, 7.677, 24.916], [4.112, 1.996, 20.892], [5.842, -0.421, 19.404], [5.837, 3.79, 23.449], [3.906, 8.569, 19.073], [2.543, 4.657, 19.686], [2.3, 0.932, 21.2], [6.392, 2.685, 17.387], [5.829, -0.02, 24.964], [0.603, 3.76, 19.596], [9.58, 6.334, 20.705], [7.582, 1.127, 24.548], [5.899, 0.946, 21.035], [9.333, 9.04, 23.439], [5.221, 8.516, 12.911], [9.34, 5.233, 24.97], [4.092, 2.376, 22.96], [9.298, 8.753, 21.354], [4.089, 4.902, 23.157], [2.246, -0.444, 19.617], [5.702, 8.819, 21.176], [5.888, 3.53, 21.276], [6.072, 4.723, 17.508], [9.325, 2.424, 24.924], [7.58, 2.373, 22.963], [2.336, 9.044, 23.433], [5.872, 6.33, 21.116], [0.584, 4.901, 23.156], [4.097, 7.376, 20.826], [3.992, 0.644, 19.268], [0.597, 2.117, 20.817], [7.351, 8.722, 19.172], [7.579, 6.039, 19.326], [4.18, 5.912, 19.349], [5.889, 4.856, 19.689], [4.184, 3.336, 19.325], [0.582, 7.626, 22.956], [7.59, 6.38, 24.548], [7.596, 2.106, 20.81], [7.591, 7.625, 22.958], [8.664, 4.652, 15.144], [0.986, 2.775, 13.966], [1.127, 1.12, 19.022], [2.716, 1.92, 17.284], [1.864, 6.685, 13.725], [7.795, 2.294, 16.189], [0.808, 8.644, 19.155], [10.421, 7.704, 16.779], [9.517, 1.273, 17.818], [2.908, 3.295, 11.294], [7.642, 3.467, 19.219], [7.546, 7.17, 13.06], [4.062, 5.011, 16.144], [8.328, 7.506, 15.649], [4.162, 7.381, 16.569], [0.054, 5.528, 12.657], [7.973, 10.22, 15.076], [6.728, 7.25, 17.268], [9.201, 3.589, 21.326], [8.632, 0.882, 10.211], [4.797, 1.068, 14.026]]}, "run_times": ["melt and quench of 2 cells with the learned potential PET-MAD, 64 runs (165 atoms): 2,137 to 5,387 s each on 4 vCPUs (AMD EPYC, Intel Xeon).", "r²SCAN relaxation, 121 runs (165 atoms): 129 to 1,321 s each on 16 vCPUs (AMD EPYC, Intel Xeon).", "HSE06 single point, 4 runs (165 atoms): 450 to 978 s each on 16 vCPUs (AMD EPYC, Intel Xeon)."]}